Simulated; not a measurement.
{"formula": "Ca5Po4Se", "space_group": "Immm", "property": "orbital make-up of the electronic states", "method": {"name": "r²SCAN+rVV10, with Löwdin's projections of the states", "program": "our DFT code", "known_error": "In our tests on 61 crystals, our DFT code and VASP agreed within 0.05 eV on a centre and 1 point on a share nine times in ten, but another choice of orbitals often changes a share by 10 to 60% of itself, and typically moves a centre by 0.1 eV, or by 0.3 for an early metal's d and 0.7 for a metal's p."}, "notes": ["Our DFT code projects the states on free atoms' orbitals, made orthogonal by Löwdin's method, and our own script averages over energy, so counts and shares are approximate.", "A shell's centre is the mean energy of the middle 80% of its filled states, over all its element's atoms, and its marks are the means around their 10% and 90% points. Its count includes its share of the bonds, so a formally empty shell has one too.", "Energies are from the valence-band top, and states are counted down to −17 eV. A shell may have gaps between its marks, so its centre is a mean and needn't be a level. Weight in a distant band can pull a mark far out, and the centre too.", "The shares of the highest filled and the lowest empty state are means over any states that are degenerate with them. Those within 0.3 eV can differ, since a flatter band nearby can outweigh that state.", "The rest of the states lies in shells that aren't named, such as most elements' outer s, or in no orbital, as between the atoms. Most metals' empty p shells aren't projected on, so their neighbours' counts and shares take in part of that weight.", "The empty d shell of Ca is projected on for the shares, and not for the counts.", "The d shell of Ca is wide enough to take in part of the neighbours' states, so its weight in the filled states can be too high.", "These states are calculated without spin–orbit coupling, which would split Po 6p and Se 4p.", "The remaining notes are on the crystal's structure and ground state.", "Nearly all the compounds of Po from which the hull is built are copies of like elements' compounds, so a missing competing phase is likelier than usual.", "Without spin–orbit coupling, the gap in r²SCAN+rVV10 of a compound of Pb, Bi or Po can be far wider than the real one, as it is in PbTe and Bi₂Te₃.", "With spin–orbit coupling a gap in r²SCAN+rVV10 is usually too narrow, so it needn't be nearer the real one than the gap without."], "structure": {"cell": {"a": 4.496, "b": 6.406, "c": 22.634}, "sites": [["Ca", "2a", 0, 0, 0], ["Ca", "4i", 0, 0, 0.2027], ["Ca", "4i", 0, 0, 0.4105], ["Po", "4j", 0.5, 0, 0.0997], ["Po", "4j", 0.5, 0, 0.3049], ["Se", "2d", 0.5, 0, 0.5]], "relaxed_in": "r²SCAN+rVV10", "starting_structure": "a guess, made by putting other elements into another crystal's structure, with its cell estimated from like compounds, by learned potentials and a fit to DFT's volumes"}, "values": {"filled_shells": {"Po 6p": {"electrons_per_atom": 5.4, "centre_eV": -1.8, "lower_mark_eV": -3.1, "upper_mark_eV": -0.9}, "Se 4p": {"electrons_per_atom": 5.4, "centre_eV": -2.37, "lower_mark_eV": -3.3, "upper_mark_eV": -1.5}}, "shares_within_0.3_eV_of_the_valence_band_top_percent": {"Po 6p": 87, "Ca 3d": 6, "Se 4p": 5, "the rest": 1}, "shares_within_0.3_eV_of_the_conduction_band_bottom_percent": {"Ca 3d": 90, "Po 6p": 2, "the rest": 8}, "shares_of_the_highest_filled_state_percent": {"Po 6p": 93, "Se 4p": 4, "Ca 3d": 2, "the rest": 1}, "shares_of_the_lowest_empty_state_percent": {"Ca 3d": 93, "the rest": 7}}, "ground_state": {"method": "r²SCAN+rVV10", "program": "our DFT code", "energy_above_hull_meV_per_atom": 28, "magnetic_order": "none"}, "run_times": {"this_property": ["Our DFT code, r²SCAN+rVV10 single point with density of states, 2 runs (10 atoms, 6×6×6 k-mesh, 13×13×13 k-mesh for the density of states): 2.0 to 2.5 min each on 16 vCPUs (Intel Xeon).", "Of these, the runs added for the analysis of the shells (methods run: r²SCAN+rVV10) used 40 vCPU-minutes.", "Of these, the runs added for the analysis of the band edges (methods run: r²SCAN+rVV10) used 32 vCPU-minutes.", "A calculation may also rest on runs that weren't added for it."]}}